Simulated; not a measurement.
{"formula": "Sr3SnBi3", "space_group": "Pnma", "property": "Bader charges", "method": {"name": "r²SCAN+rVV10, with Bader's analysis of the density", "program": "our DFT code", "known_error": "In our tests on over 100 crystals, our DFT code's and VASP's mean charges of an element differed by 0.01 e in the median, and by about 0.3 e at most, in perchlorates, where our DFT code's match a calculation with all the electrons."}, "notes": ["Sites are numbered by element in the order of the structure's list, and are given only where an element's atoms differ by 0.05 e or more.", "A Bader charge is not an oxidation state: in a salt it's usually smaller, and in an alloy it also counts how the atoms share the space.", "Our own script averages the atoms' charges, and gives any maximum of the density on a bond between two like atoms of a non-metal or metalloid to those atoms.", "Electrons between the atoms, as in an electride, count as an atom's unless the density has a maximum there.", "The values leave out spin–orbit coupling."], "values": {"mean_charges_e": {"Sr": 1.39, "Sn": -0.04, "Bi": -1.37}, "charges_of_unlike_sites_e": {"Bi1": -1.21, "Bi2": -1.52, "Bi3": -1.4}, "mean_basin_volumes_Å3": {"Sr": 22.5, "Sn": 31.7, "Bi": 52.9}}, "structure": {"cell": {"a": 13.41, "b": 5.212, "c": 14.752}, "sites": [["Sr", "4c", 0.0546, 0.25, 0.1113], ["Sr", "4c", 0.282, 0.25, 0.274], ["Sr", "4c", 0.3527, 0.25, 0.9881], ["Sn", "4c", 0.0584, 0.25, 0.6897], ["Bi", "4c", 0.0392, 0.25, 0.3492], ["Bi", "4c", 0.1134, 0.25, 0.8875], ["Bi", "4c", 0.2619, 0.25, 0.6074]], "relaxed_in": "r²SCAN+rVV10", "starting_structure": "a calculated one from the Alexandria database"}, "ground_state": {"method": "r²SCAN+rVV10", "program": "our DFT code", "energy_above_hull_meV_per_atom": 31, "magnetic_order": "none"}, "run_times": {"this_property": ["Our DFT code, r²SCAN+rVV10 single point with Bader charges (28 atoms, 96 k-points): 99 s on 16 vCPUs (Intel Xeon)."]}}